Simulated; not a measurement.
{"formula": "Zr3Ag2In4", "space_group": "C2/m", "property": "plasma frequency and Fermi velocity", "method": {"name": "r²SCAN", "program": "The DFT code and BoltzTraP2 26.3.1", "known_error": "In our tests on 28 metals, its plasma frequencies missed the measured ones by 13% in the median and were mostly too high, most of all in the magnets Fe and FeSn, at 1.7 and 2.6 times the measured."}, "notes": ["BoltzTraP2 interpolated the bands from 852 irreducible k-points. The sums over the Fermi surface are at 300 K, without spin–orbit coupling. The plasma frequency is Drude's, unscreened. All electrons are taken to have one mean free path λ, which isn't calculated. Correlations that make electrons heavier are left out."], "values": {"plasma_frequency_eV": 3.01, "rms_fermi_velocity_1e5_m_per_s": 4.3, "resistivity_times_mean_free_path_1e-16_ohm_m2": 25.0, "lowest_plasma_frequency_eV": 2.15, "highest_plasma_frequency_eV": 4.18, "resistivity_times_mean_free_path_along_best_axis_1e-16_ohm_m2": 14.6, "resistivity_times_mean_free_path_along_worst_axis_1e-16_ohm_m2": 41.4}, "structure": {"cell": {"a": 10.476, "b": 4.756, "c": 8.839, "beta": 120.48}, "sites": [["Zr", "2a", 0, 0, 0], ["Zr", "4i", 0.3355, 0, 0.3318], ["Ag", "4i", 0.3922, 0, 0.7217], ["In", "4i", 0.0663, 0, 0.3942], ["In", "4i", 0.287, 0, 0.9444]], "relaxed_in": "r²SCAN", "starting_structure": "a calculated one from the Alexandria database"}, "ground_state": {"method": "r²SCAN", "program": "dft", "energy_above_hull_meV_per_atom": 63, "magnetic_order": "none"}, "notes_on_the_results": {"notes": ["The plasma frequency is 4.18 eV along [101], 2.23 along b and 2.15 at 11° from [10−1], with a root mean square of 3.01. On their own k-mesh, these sums have 0.39 states per eV and atom at the Fermi level.", "The resistivity times λ is 14.6 × 10⁻¹⁶ Ω m² along [101], 36.8 along b and 41.4 at 10° from [10−1], with a harmonic mean of 25.0."]}, "run_times": {"this_property": ["r²SCAN single point with band energies, 5 runs (9 atoms, 240 k-points): from 11 s (bands at 113 k-points) to 25 s (bands at 852 k-points) on 16 vCPUs (AMD EPYC), summing to 88 s.", "BoltzTraP2, band interpolation and Boltzmann transport, 3 runs (9 atoms, 6 bands): from 4 s (113 irreducible k-points) to 8 s (852 irreducible k-points) on 4 vCPUs (AMD EPYC), summing to 16 s.", "Together these used 25 vCPU-minutes."]}}